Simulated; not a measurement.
{"property": "hyperfine couplings of a paramagnetic defect, as ESR and ENDOR would see them", "host": "wurtzite AlN", "formula": "AlN", "defect": "Cr on a site of Al", "symbol": "Cr_Al", "charge": 0, "spin_S": "3/2", "method": "Every coupling is calculated by DFT, and not measured, in the plane-wave PAW program VASP 6.6.1 (a patched build), with the tensors as in Szász, Hornos, Marsman and Gali (Phys. Rev. B 88, 075202). Each is under its method's name: the screened hybrid HSE06; DD-PBE0, an unscreened hybrid with a share of 1/ε∞ = 0.236 of exact exchange (with ε∞ from r²SCAN in our DFT code); the meta-GGA r²SCAN; or the GGA PBEsol. With less exact exchange a trapped carrier tends to spread further. The cell has 160 sites, on r²SCAN's lattice from our DFT code, with the Γ point alone, a cutoff of 400 eV and the PAW files Al_GW, Cr_pv and N. The starting structure and the spin came from an earlier search over sites, shapes and spins, in r²SCAN and HSE06 in our DFT code. HSE06 relaxed it at that spin, aiming at forces under 0.05 eV/Å. Each method was then made self-consistent at that one structure and spin, from HSE06's orbitals. To show the one k-point's error, which is probably smaller in the hybrids, PBEsol was also run on a 2×2×2 Monkhorst–Pack mesh. The contact term includes VASP's perturbative term for the core's polarisation at Cr and N, which VASP finds with a GGA's potential in every method. It leaves out the frozen core's polarisation at Al. No zero-field splitting is given, since this method can't give one for spins on heavier atoms or on separate anions. The calculation is scalar-relativistic, with no spin–orbit coupling, and so has no g shift and no orbital term. It has no vibrations either. Nuclear spins, moments and abundances are from EasySpin's table, after Stone (IAEA INDC(NDS)-0658 and 0650).", "lab_check": "For transition-metal guests' own nuclei, the method missed its check against 28 measured couplings: HSE06's median error in a coupling's size was 39%, with 8 within 30%. DD-PBE0's was 39%, r²SCAN's 51% and PBEsol's 48%. Even the 16 d³ and d⁵ ions of V to Fe, which have little orbital moment, were all too small in size in HSE06, by 30 to 57%. The 5 d⁷ and d⁸ ions of Co, Ni and Cu, whose orbital term is left out, were all too large, by 15 to 216%. For nuclei other than transition-metal guests' own, the method passed its check against 73 measured couplings of 45 centres: HSE06's median error in a coupling's size was 7%, with 65 within 30%. DD-PBE0's was 7%, r²SCAN's 10% and PBEsol's 19%. HSE06's median error in 16 measured quadrupole couplings' sizes was 8%, and 58 of 71 centres had the point group of their source's model. Signs weren't checked, and many of the measured values were read from abstracts or from others' tables. Another 8 measured centres have no finished calculation.", "known_error": "In tests in HSE06 on a few centres, the largest coupling of the atom with the most spin changed by up to 7% in a cell twice as large (5 centres, in SiC, AlN, Si₃N₄ and HfO₂), by up to 3% with a higher cutoff and finer grids (9 centres), and by under 1% when relaxed further (10). In the first two of those tests, weaker couplings changed by up to 11% and 6%. All of those were at the Γ point. For five more centres in smaller cells of InGaZnO₄, In₂O₃ and ZnO, three of them at a mean-value point, the higher cutoff and finer grids changed none by over 4%. In narrower gaps the spin reaches further, and the errors are larger: for Se⁺ in Si, in PBEsol, 512 sites on a mesh changed the nearest Si's coupling by about 20%, and a weaker one by over a factor of two. Each PAW file was tested on a few small radicals or free ions, against all-electron X2C in PySCF in the same functional, with the coupling's operator by our own code. Each isotope below has VASP's error in a for the worst test with s-like spin, and for the worst with pure p or d spin, whose a comes from polarisation alone, where there was such a test. Those errors are percentages of the all-electron HSE06 value, and a positive one lies on the side away from zero. With p or d spin, much of r²SCAN's and PBEsol's difference from HSE06 in a is this error in the core's treatment, so b and the atoms' spins compare the functionals more fairly. The field gradients weren't tested in that way. Quadrupole couplings of B, Zn, Ga, Ge and In may be somewhat off. Searching 47 defects again, with three times the random moves, found a state that was over 0.1 eV lower at 5 of their 154 stable charges (3%), all in oxides.", "definitions": "Couplings are for H = S·A·I, with the state's whole spin S, and include the sign of the isotope's magnetic moment. The isotropic part a is the contact term. The axial part b is half of the dipolar principal value of largest size, so an axial tensor has a + 2b along its axis and a − b across it. At g = 2, 28.0 MHz splits a line by 1 mT. Vzz is the electric field gradient's principal value of largest size, and η is |Vxx − Vyy|/|Vzz|. In the methods other than HSE06, b and Vzz are from the principal values whose axes lie nearest to HSE06's. An atom's spin is the net spin, in electrons, of all the space that is nearer to it than to any other atom, so a vacancy's is shared among its neighbours. The parts by angular momentum are those within its PAW sphere, which misses much of a diffuse orbital and can take in some of a neighbour's. Places are in Å from the defect's middle. They and the axes are in the Cartesian frame of the primitive cell below. A small v is a vacancy.", "notes": ["Spin lies in the d shell of Cr. Except in high-spin d⁵ and octahedral d³, the missing orbital term can change its couplings by up to a factor of three, or even their sign.", "The quadrupole coupling of Al may be somewhat too small, through its PAW file."], "structure_in_HSE06": {"in_words": "One Cr lies on a 4-fold site of Al, with 4 N at 1.95 to 1.98 Å.", "atoms_as_element_x_y_z_spin": ["Cr 0.00 0.00 0.00 2.80", "N 1.62 -0.94 -0.54 0.01", "N -1.61 -0.99 -0.54 0.03", "N 0.01 -0.01 1.97 0.01", "N 0.05 1.90 -0.54 0.03"]}, "spin_on_all_atoms_by_element": {"HSE06": {"Al": 0.09, "Cr": 2.8, "N": 0.11}, "DD-PBE0": {"Al": 0.09, "Cr": 2.79, "N": 0.11}, "r²SCAN": {"Al": 0.11, "Cr": 2.73, "N": 0.16}, "PBEsol": {"Al": 0.15, "Cr": 2.65, "N": 0.2}, "PBEsol on the mesh": {"Al": 0.14, "Cr": 2.66, "N": 0.2}}, "isotopes": {"⁵³Cr": {"I": "3/2", "γ/2π_MHz/T": -2.411, "Q_barn": -0.15, "natural_abundance_percent": 9.501, "tests_on_radicals": {"with pure d spin": {"all_electron_a_in_HSE06_MHz": 62.9, "VASP's_error_percent": {"HSE06": 1, "r²SCAN": 27, "PBEsol": 7}}}}, "²⁷Al": {"I": "5/2", "γ/2π_MHz/T": 11.103, "Q_barn": 0.1466, "natural_abundance_percent": 100.0, "tests_on_radicals": {"with s-like spin": {"all_electron_a_in_HSE06_MHz": 640, "VASP's_error_percent": {"HSE06": -1, "r²SCAN": -5, "PBEsol": 0}}, "with pure p spin": {"all_electron_a_in_HSE06_MHz": -118, "VASP's_error_percent": {"HSE06": 4, "r²SCAN": 11, "PBEsol": -4}}, "VASP's_error_in_b_in_HSE06_percent": 0}}, "¹⁴N": {"I": "1", "γ/2π_MHz/T": 3.078, "Q_barn": 0.02044, "natural_abundance_percent": 99.632, "tests_on_radicals": {"with s-like spin": {"all_electron_a_in_HSE06_MHz": 127, "VASP's_error_percent": {"HSE06": 2, "r²SCAN": 13, "PBEsol": 5}}, "with pure p spin": {"all_electron_a_in_HSE06_MHz": 26.2, "VASP's_error_percent": {"HSE06": 6, "r²SCAN": 67, "PBEsol": 22}}, "VASP's_error_in_b_in_HSE06_percent": 3}}}, "about_the_shells": "No symmetry was imposed on the runs. The approximate point group has those of the crystal's operations that keep the nearby atoms within 0.07 Å (0.2 Å in a flexible network, if its bonds match), and the main spins and their couplings within 15%, in HSE06 or on a mesh if one was run. Spins and tensors are averaged over it, since the supercell and its k-point often have less symmetry than the defect. Where they split like nuclei by more than that, the group found is too low. A shell is the nuclei of one element that lie about as far from the defect's middle and whose principal values match within about 5% of the largest, by symmetry or by chance. Its values are their mean, and its place, neighbours and axis are those of one of them. Only the defect's own atoms, those with the most spin and the most strongly coupled are given, and none that lies nearly as close to the defect's image in the next cell. The values are for one frozen structure, whose spin can be gathered on fewer atoms than ESR finds. A real centre that hops or tunnels between like distortions shows their average, and one on another of the host's sites may differ.", "approximate_point_group": "Cs", "shells": [{"nucleus": "⁵³Cr", "count": 1, "role": "the defect's own and the one with the most spin in HSE06", "place_Å": "0.00 0.00 0.00", "neighbours": "4 N at 1.95 to 1.98 Å", "spin_on_each_atom": {"HSE06": 2.802, "DD-PBE0": 2.794, "r²SCAN": 2.733, "PBEsol": 2.655, "PBEsol on the mesh": 2.656}, "spin_in_its_sphere_in_HSE06": {"s": 0.026, "p": 0.036, "d": 2.705}, "isotropic_a_MHz": {"HSE06": 22.1, "DD-PBE0": 22.1, "r²SCAN": 17.7, "PBEsol": 19.8, "PBEsol on the mesh": 19.8}, "core's_part_of_a_in_HSE06_MHz": 51.3, "axial_b_MHz": {"HSE06": 4.48, "DD-PBE0": 4.48, "r²SCAN": 3.8, "PBEsol": 4.28, "PBEsol on the mesh": 4.34}, "principal_values_in_HSE06_MHz": [31.0, 18.4, 16.8], "axis_of_b_in_HSE06": "-0.54 0.31 0.78", "quadrupole_coupling_eQVzz/h_MHz": {"HSE06": -28.3, "DD-PBE0": -28.3, "r²SCAN": -25.1, "PBEsol": -26.8, "PBEsol on the mesh": -27.0}, "η_in_HSE06": 0.67}, {"nucleus": "²⁷Al", "count": 2, "place_Å": "3.13 0.00 0.07", "from_the_nearest_atom_with_the_most_spin_Å": 3.13, "neighbours": "4 N at 1.88 to 1.90 Å", "spin_on_each_atom": {"HSE06": 0.01, "DD-PBE0": 0.011, "r²SCAN": 0.012, "PBEsol": 0.016, "PBEsol on the mesh": 0.016}, "spin_in_its_sphere_in_HSE06": {"s": 0.003, "p": 0.004, "d": 0.002}, "isotropic_a_MHz": {"HSE06": 8.74, "DD-PBE0": 8.89, "r²SCAN": 9.9, "PBEsol": 11.2, "PBEsol on the mesh": 11.2}, "axial_b_MHz": {"HSE06": 0.8, "DD-PBE0": 0.8, "r²SCAN": 0.78, "PBEsol": 0.77, "PBEsol on the mesh": 0.79}, "principal_values_in_HSE06_MHz": [10.3, 8.1, 7.8], "axis_of_b_in_HSE06": "0.94 0.26 0.23", "quadrupole_coupling_eQVzz/h_MHz": {"HSE06": 1.48, "DD-PBE0": 1.48, "r²SCAN": 1.44, "PBEsol": 1.33, "PBEsol on the mesh": 1.3}, "η_in_HSE06": 0.88}, {"nucleus": "²⁷Al", "count": 2, "place_Å": "0.02 1.79 2.55", "from_the_nearest_atom_with_the_most_spin_Å": 3.11, "neighbours": "4 N at 1.89 to 1.90 Å", "spin_on_each_atom": {"HSE06": 0.007, "DD-PBE0": 0.007, "r²SCAN": 0.008, "PBEsol": 0.011, "PBEsol on the mesh": 0.011}, "spin_in_its_sphere_in_HSE06": {"s": 0.002, "p": 0.003, "d": 0.001}, "isotropic_a_MHz": {"HSE06": 6.0, "DD-PBE0": 6.1, "r²SCAN": 6.86, "PBEsol": 7.58, "PBEsol on the mesh": 7.56}, "axial_b_MHz": {"HSE06": 0.76, "DD-PBE0": 0.77, "r²SCAN": 0.75, "PBEsol": 0.76, "PBEsol on the mesh": 0.76}, "principal_values_in_HSE06_MHz": [7.53, 5.39, 5.08], "axis_of_b_in_HSE06": "-0.03 0.80 0.59", "quadrupole_coupling_eQVzz/h_MHz": {"HSE06": 2.03, "DD-PBE0": 2.04, "r²SCAN": 2.02, "PBEsol": 2.03, "PBEsol on the mesh": 2.01}, "η_in_HSE06": 0.12}, {"nucleus": "²⁷Al", "count": 1, "place_Å": "1.59 -0.92 -2.43", "from_the_nearest_atom_with_the_most_spin_Å": 3.05, "neighbours": "4 N at 1.88 to 1.89 Å", "spin_on_each_atom": {"HSE06": 0.003, "DD-PBE0": 0.003, "r²SCAN": 0.004, "PBEsol": 0.005, "PBEsol on the mesh": 0.005}, "spin_in_its_sphere_in_HSE06": {"s": 0.002, "p": 0.002, "d": 0.001}, "isotropic_a_MHz": {"HSE06": 5.1, "DD-PBE0": 5.18, "r²SCAN": 5.76, "PBEsol": 6.32, "PBEsol on the mesh": 6.33}, "axial_b_MHz": {"HSE06": 0.81, "DD-PBE0": 0.81, "r²SCAN": 0.79, "PBEsol": 0.77, "PBEsol on the mesh": 0.77}, "principal_values_in_HSE06_MHz": [6.71, 4.33, 4.26], "axis_of_b_in_HSE06": "-0.40 0.23 0.89", "quadrupole_coupling_eQVzz/h_MHz": {"HSE06": 2.1, "DD-PBE0": 2.11, "r²SCAN": 2.11, "PBEsol": 2.23, "PBEsol on the mesh": 2.18}, "η_in_HSE06": 0.38}, {"nucleus": "²⁷Al", "count": 2, "place_Å": "1.60 2.71 0.07", "from_the_nearest_atom_with_the_most_spin_Å": 3.15, "neighbours": "4 N at 1.85 to 1.90 Å", "spin_on_each_atom": {"HSE06": 0.014, "DD-PBE0": 0.014, "r²SCAN": 0.015, "PBEsol": 0.02, "PBEsol on the mesh": 0.02}, "spin_in_its_sphere_in_HSE06": {"s": 0.002, "p": 0.003, "d": 0.003}, "isotropic_a_MHz": {"HSE06": 4.82, "DD-PBE0": 4.92, "r²SCAN": 5.44, "PBEsol": 6.87, "PBEsol on the mesh": 6.84}, "axial_b_MHz": {"HSE06": 0.55, "DD-PBE0": 0.55, "r²SCAN": 0.53, "PBEsol": 0.55, "PBEsol on the mesh": 0.55}, "principal_values_in_HSE06_MHz": [5.92, 4.65, 3.88], "axis_of_b_in_HSE06": "0.71 0.68 0.16", "quadrupole_coupling_eQVzz/h_MHz": {"HSE06": 1.97, "DD-PBE0": 1.96, "r²SCAN": 1.92, "PBEsol": 1.9, "PBEsol on the mesh": 1.85}, "η_in_HSE06": 0.89}, {"nucleus": "²⁷Al", "count": 1, "place_Å": "1.57 -0.91 2.54", "from_the_nearest_atom_with_the_most_spin_Å": 3.13, "neighbours": "4 N at 1.89 to 1.90 Å", "spin_on_each_atom": {"HSE06": 0.006, "DD-PBE0": 0.006, "r²SCAN": 0.007, "PBEsol": 0.009, "PBEsol on the mesh": 0.009}, "spin_in_its_sphere_in_HSE06": {"s": 0.001, "p": 0.002, "d": 0.001}, "isotropic_a_MHz": {"HSE06": 4.04, "DD-PBE0": 4.1, "r²SCAN": 4.71, "PBEsol": 4.5, "PBEsol on the mesh": 4.52}, "axial_b_MHz": {"HSE06": 0.69, "DD-PBE0": 0.69, "r²SCAN": 0.68, "PBEsol": 0.65, "PBEsol on the mesh": 0.65}, "principal_values_in_HSE06_MHz": [5.43, 3.46, 3.25], "axis_of_b_in_HSE06": "0.67 -0.39 0.63", "quadrupole_coupling_eQVzz/h_MHz": {"HSE06": 2.03, "DD-PBE0": 2.04, "r²SCAN": 2.04, "PBEsol": 2.01, "PBEsol on the mesh": 1.98}, "η_in_HSE06": 0.2}, {"nucleus": "²⁷Al", "count": 2, "place_Å": "-1.55 -0.93 -2.43", "from_the_nearest_atom_with_the_most_spin_Å": 3.03, "neighbours": "4 N at 1.88 to 1.90 Å", "spin_on_each_atom": {"HSE06": 0.004, "DD-PBE0": 0.004, "r²SCAN": 0.004, "PBEsol": 0.006, "PBEsol on the mesh": 0.006}, "spin_in_its_sphere_in_HSE06": {"s": 0.001, "p": 0.001, "d": 0.001}, "isotropic_a_MHz": {"HSE06": 3.76, "DD-PBE0": 3.84, "r²SCAN": 4.28, "PBEsol": 5.21, "PBEsol on the mesh": 5.15}, "axial_b_MHz": {"HSE06": 0.79, "DD-PBE0": 0.79, "r²SCAN": 0.76, "PBEsol": 0.76, "PBEsol on the mesh": 0.76}, "principal_values_in_HSE06_MHz": [5.33, 3.1, 2.86], "axis_of_b_in_HSE06": "0.44 0.26 0.86", "quadrupole_coupling_eQVzz/h_MHz": {"HSE06": 1.87, "DD-PBE0": 1.88, "r²SCAN": 1.92, "PBEsol": 1.99, "PBEsol on the mesh": 1.95}, "η_in_HSE06": 0.87}, {"nucleus": "¹⁴N", "count": 1, "place_Å": "0.01 -0.01 1.97", "from_the_nearest_atom_with_the_most_spin_Å": 1.97, "neighbours": "3 Al at 1.89 Å and 1 Cr at 1.97 Å", "spin_on_each_atom": {"HSE06": 0.009, "DD-PBE0": 0.011, "r²SCAN": 0.022, "PBEsol": 0.028, "PBEsol on the mesh": 0.028}, "spin_in_its_sphere_in_HSE06": {"s": -0.004, "p": -0.014}, "isotropic_a_MHz": {"HSE06": -3.13, "DD-PBE0": -3.09, "r²SCAN": -1.78, "PBEsol": -2.8, "PBEsol on the mesh": -2.83}, "core's_part_of_a_in_HSE06_MHz": 0.24, "axial_b_MHz": {"HSE06": -0.85, "DD-PBE0": -0.84, "r²SCAN": -0.79, "PBEsol": -0.81, "PBEsol on the mesh": -0.82}, "principal_values_in_HSE06_MHz": [-4.82, -2.6, -1.96], "axis_of_b_in_HSE06": "-0.10 0.06 0.99", "quadrupole_coupling_eQVzz/h_MHz": {"HSE06": 0.69, "DD-PBE0": 0.69, "r²SCAN": 0.76, "PBEsol": 0.81, "PBEsol on the mesh": 0.79}, "η_in_HSE06": 0.31}], "agreement_between_methods": {"about": "Each is against HSE06. The overlap is 1 − Σ|s − s′|/Σ(|s| + |s′|) over all atoms, and is 1 where their spins are the same. The counts and the mean are over the shells above that have a principal value of 5 MHz or more in HSE06, and the mean is of the changes' sizes, in the principal value whose axis lies nearest to that of HSE06's largest. DD-PBE0 has nearly HSE06's share of exact exchange in this host, so their agreement is little test.", "DD-PBE0": {"overlap_of_the_atoms'_spins": 1.0, "shells_with_the_same_sign_of_a": "7 of 7", "same_strongest_shell": true, "mean_change_in_the_largest_principal_value_percent": 1}, "r²SCAN": {"overlap_of_the_atoms'_spins": 0.98, "shells_with_the_same_sign_of_a": "7 of 7", "same_strongest_shell": true, "mean_change_in_the_largest_principal_value_percent": 11}, "PBEsol": {"overlap_of_the_atoms'_spins": 0.95, "shells_with_the_same_sign_of_a": "7 of 7", "same_strongest_shell": true, "mean_change_in_the_largest_principal_value_percent": 20}}, "host_crystal": {"space_group": "P6_3mc", "primitive_cell_Å": ["3.1071 0.0000 0.0000", "-1.5536 2.6908 0.0000", "0.0000 0.0000 4.9789"], "supercell_matrix": [[-4, 0, 0], [1, -2, 2], [2, 5, 0]], "nearest_image_Å": 12.4}, "run_times": ["a rough start in PBEsol or PBEsol+U, an HSE06 relaxation, and the couplings in HSE06 and then in the three other methods, and in PBEsol on a mesh, in VASP (160 atoms): 4,706 s on 16 vCPUs (AMD EPYC)."]}